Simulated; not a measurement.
{"formula": "NbFeSb", "space_group": "F-43m", "property": "relaxed structure and ground state", "method": {"name": "PBE+D3", "program": "dft", "in_general": "The crystal is relaxed with density functional theory in a plane-wave PAW code, using PBE+D3, with spin. That is PBE, a GGA functional, with the D3(BJ) correction for dispersion forces. DFT starts from a learned potential's guess (PET-MAD or PET-OMat) where that lies near the starting structure, and from the starting structure too where the guess goes far. A few collinear magnetic orders are tried wherever a moment survives, and the relaxation keeps the starting symmetry unless such an order lowers it. All this is at 0 K, for perfectly ordered crystals, without zero-point energy, spin–orbit coupling or a Hubbard U."}, "structure": {"cell": {"a": 5.896}, "sites": [["Nb", "4a", 0, 0, 0], ["Fe", "4c", 0.25, 0.25, 0.25], ["Sb", "4b", 0.5, 0.5, 0.5]], "relaxed_in": "PBE+D3", "starting_structure": "a calculated one from the Materials Project", "before_relaxation": {"space_group": "F-43m", "cell": {"a": 5.941}, "sites": [["Nb", "4a", 0, 0, 0], ["Fe", "4c", 0.25, 0.25, 0.25], ["Sb", "4b", 0.5, 0.5, 0.5]]}}, "values": {"volume_Å3_per_atom": 17.08, "density_g_per_cm3": 8.77, "formation_energy_eV_per_atom": -0.391, "band_gap_eV": 0.54, "least_direct_gap_eV": 1.22, "magnetic_order": "none"}, "notes_on_the_results": {"notes": ["Relaxed NbFeSb: space group F-43m, 3 atoms in the primitive cell, 17.08 Å³ per atom, 8.77 g/cm³", "Neighbours: Nb has 4 Fe at 2.55 Å and 6 Sb at 2.95 Å. Fe has 4 Nb at 2.55 Å and 4 Sb at 2.55 Å. Sb has 4 Fe at 2.55 Å and 6 Nb at 2.95 Å.", "Formation energy: −0.391 eV per atom, from bcc Nb (space group Im-3m), ferromagnetic bcc Fe (space group Im-3m) and rhombohedral Sb (space group R-3m).", "Magnetism: no moments survive from a start with parallel spins.", "Band gap (PBE+D3): 0.54 eV, indirect, from L to X. The least direct gap is 1.22 eV, at X."]}, "run_times": {"this_calculation": ["PBE+D3 single point, 3 runs (3 atoms): from 5 s (6×6×6 k-mesh, spin-polarised) to 5 s (9×9×9 k-mesh) on 4 vCPUs, summing to 15 s.", "PBE+D3 relaxation (3 atoms, 7×7×7 k-mesh, 5 steps): 7 s on 4 vCPUs (Intel Xeon).", "PBE+D3 single point with band energies, 2 runs (3 atoms, 432 k-points): 3 s (bands at 20 k-points) and 5 s (bands at 98 k-points) on 4 vCPUs (AMD EPYC).", "s-dftd3, D3 dispersion energies at several volumes (3 atoms): 1 s on 4 vCPUs (AMD EPYC).", "Together these used 2.1 vCPU-minutes."]}}